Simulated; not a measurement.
{"formula": "VTe4Br", "space_group": "C2/c", "property": "relaxed structure and formation energy", "method": {"name": "r²SCAN+rVV10", "program": "dft", "known_error": "On layered crystals in our tests, it missed measured formation enthalpies by 0.08 eV per atom and volumes by 1.9% on average. Its competing phases and elements may have used any of our builds. Put on one zero, their energies agreed within 0.13 meV per atom in nine of ten, but about one magnetic run in fifty ended in another state."}, "notes": ["A learned potential took the relaxation's first steps, and DFT finished it. No distortion of lower symmetry was looked for, except any that an order of spins or orbitals brings, so the crystal may be unstable against one.", "The values with spin–orbit coupling rest on a further run, with no atom moved. All the others leave it out.", "The hull is built from a list of measured and predicted phases of these elements, in the same method. Most of those were relaxed by a learned potential and then loosely by DFT, which in a few left the potential's cell as it was.", "In our tests the cohesive energies of 22 transition metals missed by 0.4 eV per atom on average, and a compound carries its elements' errors in proportion.", "A label such as Te1 counts that element's sites, in the structure's order.", "The formation energy is relative to bcc V, trigonal Te and solid Br₂.", "Our list of phases has no other structure of this formula, so none was compared."], "caution": "Some of these results are doubtful; see the notes after them.", "structure": {"cell": {"a": 8.784, "b": 13.248, "c": 6.457, "beta": 111.17}, "sites": [["V", "4e", 0, 0.0007, 0.25], ["Te", "8f", 0.0664, 0.1649, 0.5346], ["Te", "8f", 0.2401, 0.0785, 0.1174], ["Br", "4e", 0, 0.4152, 0.25]], "relaxed_in": "r²SCAN+rVV10", "before_relaxation": {"source": "a calculated one from the Alexandria database", "space_group": "P-1", "cell": {"a": 6.489, "b": 8.146, "c": 8.607, "alpha": 115.29, "beta": 101.38, "gamma": 101.03}, "sites": [["V", "2i", 0.2497, 0.0002, 0.4997], ["Te", "2i", 0.0268, 0.8892, 0.7017], ["Te", "2i", 0.1221, 0.3176, 0.6759], ["Te", "2i", 0.3824, 0.8399, 0.1969], ["Te", "2i", 0.4634, 0.7658, 0.5779], ["Br", "2i", 0.2473, 0.4096, 0.0717]]}}, "values": {"formation_energy_eV_per_atom": -0.319, "energy_above_hull_meV_per_atom": 138, "cohesive_energy_eV_per_atom": 3.06, "band_gap_eV": 0.42, "gap_is_direct": false, "least_direct_gap_eV": 0.74, "density_g_per_cm3": 6.08, "volume_Å3_per_atom": 29.19, "magnetic_order": "none", "formation_energy_with_spin_orbit_eV_per_atom": -0.314, "band_gap_with_spin_orbit_eV": 0.37, "least_direct_gap_with_spin_orbit_eV": 0.66, "dimensions_of_bonding": 2, "is_polar": false, "nearest_neighbours_Å": {"V–Te": 2.75, "Te–Te": 2.76, "Te–Br": 3.03}, "neighbours": {"V": "8 Te (4 at 2.75 and 4 at 2.77 Å) and 2 V at 3.23 Å [distorted VTe₈ square antiprism]", "Te1": "1 Te at 2.76 Å and 2 V at 2.77 Å", "Te2": "2 V at 2.75 Å, 1 Te at 2.76 Å and 1 Br at 3.03 Å", "Br": "2 Te at 3.03 Å (89° apart)"}, "lowest_mixture_of_other_formulas": [{"formula": "Te", "share_of_atoms": 0.5}, {"formula": "VBr2", "space_group": "P-3m1", "share_of_atoms": 0.25, "formation_energy_eV_per_atom": -1.282, "structure_is_from": "the Materials Project"}, {"formula": "VTe2", "space_group": "Pa-3", "share_of_atoms": 0.25, "formation_energy_eV_per_atom": -0.547, "structure_is_by_analogy": true}], "energy_above_that_mixture_meV_per_atom": 138}, "notes_on_the_results": {"notes": ["With a gap as narrow as this crystal's, r²SCAN+rVV10 can put the wrong valley lowest, as it does in Ge.", "The crystal's relaxation began in space group P-1 with 12 atoms in the primitive cell, and ended within 0.03 Å of the higher symmetry of space group C2/c.", "Through its 8 Te, V shares faces with 2 V. That count leaves out Br.", "The strongest bonds, judged by their lengths, form layers, and the shortest contact between those is Te–Br at 3.73 Å.", "No lower state came from starting with parallel or opposed spins.", "The band gap is indirect, from the zone-boundary point k = (0, 1, 0) to a point near k = (0.14, 0.09, −0.3). The least direct gap lies at a point near k = (0.24, 0, −0.29). Here k is in the reciprocal axes of the conventional cell.", "In r²SCAN+rVV10, a gap as narrow as this crystal's is often half the real one, or less."]}, "run_times": {"relaxation_and_ground_state": ["The learned potential PET-OMat, first guess at the structure, which DFT may not use (12 atoms): 9 s on 4 vCPUs (AMD EPYC).", "r²SCAN+rVV10 single point, 4 runs (12 atoms): from 9 s (36 k-points, spin-polarised, light settings) to 22 s (144 k-points) on 16 vCPUs (Intel Xeon), summing to 57 s.", "r²SCAN+rVV10 single point, 2 runs (12 atoms, 36 k-points): 15 s (light settings) and 18 s on 4 vCPUs (Intel Xeon).", "r²SCAN+rVV10 relaxation, 3 runs (12 atoms): from 16 s (72 k-points, 5 steps) to 41 s (60 k-points, 11 steps) on 16 vCPUs (Intel Xeon), summing to 73 s.", "r²SCAN+rVV10 single point with band energies, 3 runs (12 atoms, 80 k-points): from 7 s (bands at 45 k-points) to 26 s (bands at 216 k-points) on 16 vCPUs, summing to 42 s.", "r²SCAN+rVV10+SOC single point with band energies (12 atoms, 36 k-points, bands at 16 k-points): 24 s on 16 vCPUs (Intel Xeon).", "Together these used 55 vCPU-minutes."]}}